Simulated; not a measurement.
{"formula": "Na2Au2PuSe4", "space_group": "C2/m", "property": "magnetic ground state among collinear orders", "method": {"name": "r²SCAN", "program": "dft", "known_error": "On compounds of Ce, Yb and the actinides in our tests, it told rightly whether a magnet has a net moment or is an antiferromagnet in 29 of 41, and gave moments to 30 of 43 that have no magnetic order."}, "notes": ["The moments are spins alone, and a site's is that within a sphere whose radius is about 0.4 of its atom's shortest bond.", "A label such as Se1 counts that element's sites, in the structure's order.", "The values with spin–orbit coupling rest on a further run, with no atom moved and the spins started along c. All the others leave it out. A small change in an actinide's spin doesn't show that the coupling matters little.", "A partly filled 5f shell has several states in r²SCAN, and a calculation can end in one that is up to 0.1 eV per atom above the lowest, with another gap and another ranking of the magnetic orders.", "The moments on plutonium are the spins alone, without the orbital moment, which opposes the spin and is usually as large or larger. The real moments on plutonium, and their order, may be quite different, or they may vanish. With five 5f electrons plutonium's real moment is about 1 μB at most, and with six it is zero, so a larger spin here doesn't mean a larger real moment.", "r²SCAN puts the filled 5f levels of plutonium too high and the empty ones too low, which can close a gap.", "r²SCAN can give a metal moments that are too large, or that the real one lacks, and can choose the wrong order."], "caution": "Some of these results are doubtful; see the notes after them.", "values": {"magnetic_order": "antiferromagnetic", "kind_of_order_is_decided_in_this_method": false, "net_moment_μB_per_formula_unit": 0.0, "site_moments_μB": {"Pu": [4.59, -4.59], "Se1": [0.04, -0.04], "Se2": [0.1, -0.1]}, "with_spin_orbit": {"sizes_of_spin_moments_μB": {"Pu": 4.37}}, "without_it_on_the_same_k_points": {"sizes_of_spin_moments_μB": {"Pu": 4.59}}, "list_of_orders": [{"order": "the ground state's order (spins opposed in none of the Pu–Pu pairs at 4.06 Å, none at 7.70 Å and all at 7.76 Å)", "energy_meV_per_magnetic_atom": -1.0}, {"order": "spins opposed in none of the Pu–Pu pairs at 4.06 Å, none at 7.70 Å and half at 7.76 Å", "energy_meV_per_magnetic_atom": -0.6}, {"order": "parallel spins", "energy_meV_per_magnetic_atom": 0}, {"order": "spins opposed in none of the Pu–Pu pairs at 4.06 Å, all at 7.70 Å and none at 7.76 Å", "energy_meV_per_magnetic_atom": 2.9}, {"order": "spins opposed in all of the Pu–Pu pairs at 4.06 Å, none at 7.70 Å and half at 7.76 Å", "energy_meV_per_magnetic_atom": 45}]}, "structure": {"cell": {"a": 14.989, "b": 4.059, "c": 7.696, "beta": 113.13}, "sites": [["Na", "4i", 0.118, 0, 0.5615], ["Au", "4i", 0.2933, 0, 0.9379], ["Pu", "2a", 0, 0, 0], ["Se", "4i", 0.2064, 0, 0.2577], ["Se", "4i", 0.4786, 0, 0.2461]], "relaxed_in": "r²SCAN", "starting_structure": "a calculated one from the Alexandria database"}, "ground_state": {"method": "r²SCAN", "program": "dft", "energy_above_hull_meV_per_atom": 75}, "notes_on_the_results": {"notes": ["By their coarse meshes of k-points, the list's energies can be several meV off.", "The magnetic order is undecided, since the lowest states are too close to rank with confidence. One of them has a net moment of 4.5 μB per formula unit, and the values are for another. Spins are parallel out to 7.70 Å, and opposed in all of the Pu–Pu pairs at 7.76 Å and in none at 8.12 Å. The spins form alternating (100) layers, 6.9 Å apart.", "This is the lowest state found from eight collinear starts. The list's distances and energies, per Pu, are from rougher runs with fewer k-points, on the structure relaxed from parallel spins. With the full k-points, and relaxed only where that promised a gain, this state lies 0.8 meV per Pu below parallel spins. Relaxing this order promised next to no gain, so its structure is the one to which the parallel start relaxed. The list leaves out further states, from +3.1 up."]}}